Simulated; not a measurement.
{"title": "S in place of Ge, by its depth in Cl-covered Ge(001)-2×1", "sort": "surface segregation", "process": "epitaxy on Ge from the vapour, or its doping, pretreatment or contamination", "equation": "S (deep) + Ge (shallow) → S (shallow) + Ge (deep)", "surface": "Cl-covered Ge(001)-2×1: rows of dimers, four to a cell. Each dangling bond bears Cl.", "series": [{"series": "surface segregation, as the dopant changes (crystal: Ge; face: (001)-2×1; cover: Cl; in a cell of four dimers)", "what_changes": "the dopant", "here": "S"}, {"series": "surface segregation, as the crystal changes (dopant: S; face: (001)-2×1; cover: Cl)", "what_changes": "the crystal", "here": "Ge, in a cell of four dimers"}, {"series": "surface segregation, as the cover changes (dopant: S; crystal: Ge; face: (001)-2×1; in a cell of four dimers)", "what_changes": "the cover", "here": "Cl"}, {"series": "surface segregation, as the face changes (dopant: S; crystal: Ge; cover: Cl)", "what_changes": "the face", "here": "(001)-2×1, in a cell of four dimers"}], "method": {"slab": "The slab has 14 atomic layers, and was built at the bulk's r²SCAN+rVV10 lattice constants. Its lowest two layers are held, as is the underside's ending of H. The top's reconstruction and cover were chosen, and weren't tested against others. The dopant was relaxed from the lattice's sites, and from those with four neighbours in the lattice also with one bond stretched. No other form, such as an interstitial, was searched for. For this record DFT relaxed all but the 32 held atoms of the slab's 136 (Ge₁₁₁H₁₆SCl₈), in a periodic cell of 11.31 by 11.31 Å at 90° (1.28 nm²) that is 35 Å high.", "dft": "Plane-wave PAW DFT in our DFT code, with a cutoff of 510 eV (around which the plane waves fade out), a 2×2 mesh of k-points shifted from Γ by 0.5 and 0.5 of a step, Gaussian smearing of 0.02 eV and a dipole correction. Each gas is one molecule in a box, at the same cutoff. Structures were converged on r²SCAN+rVV10's own forces, to 0.03 eV/Å unless a doubt says otherwise, by our optimiser, in which a learned potential only chooses the next point. Each energy is then a single point with a search for lower electronic states, magnetic ones included. The values in HSE06-D3(BJ), rev-vdW-DF2 and RPBE are such single points on r²SCAN+rVV10's structures, and not those methods' own minima or saddles. RPBE has no dispersion term, so can put a state that dispersion binds, as it does a large adsorbed molecule, far too high.", "search": "Each slab was relaxed by DFT from the built lattice, with no search for rebuilt forms, so a lower form may exist."}, "known_errors": ["This sort of step missed our check against measurements. Against 6 measured segregation enthalpies on Si(001) and Ge(001), r²SCAN+rVV10 was off by 0.29 eV on average (53% of their mean size), and too low in 4. On the same structures the error was 0.30 eV (53%) in HSE06-D3(BJ), 0.26 eV (47%) in rev-vdW-DF2, 0.28 eV (51%) in RPBE. Of 9 differences over 0.3 eV between those cases, r²SCAN+rVV10 had the right sign in 8, and was off by 0.39 eV (72%) on average. The references are all one laboratory's, from growth that may not have reached equilibrium, and no compound was checked.", "On our structures, mostly of non-metals, VASP's single points repeated 133 of r²SCAN+rVV10's barriers to 0.008 eV on average (1% of their mean size), and 159 reaction energies to 0.012 eV (1%). A finer k-mesh moved such values by under 0.01 eV on average (under 1%), and by 0.17 eV at most.", "Segregation energies can depend more on the k-mesh than that average, where the dopant gives a carrier. A dopant can also give its carrier to the surface's own states, and its energy then needn't have levelled off by the deep reference's layer.", "Energies are electronic ones, extrapolated to no smearing, with no zero-point, thermal or entropy terms and no spin–orbit coupling. They hold for this slab and coverage, and the slab's size wasn't varied for this case."], "doubts": ["Some of these results are doubtful; see the notes after them."], "values": [{"quantity": "segregation energy to the top atomic layer, with further reactions", "definition": "The neutral slab's energy with the S atom there, less that with it in the ninth atomic layer, so it's negative where the shallower site is favoured. There is one S atom to 128 Å² of the face, so neither state is the dilute bulk's. In a covered site the S atom starts bonded to that site's Cl. It isn't that of the equation as written, since other bonds have changed too (in the state “S in the top atomic layer”, Ge3–Cl135 formed, and S6–Cl135 parted).", "eV": {"r²SCAN+rVV10": -1.22, "HSE06-D3(BJ)": -1.37, "rev-vdW-DF2": -0.96, "RPBE": -0.77}, "agreement": "The slab's 3 methods with dispersion agree on the sign, and span 0.41 eV, or 34% of r²SCAN+rVV10's value. RPBE, without dispersion, has the same sign as r²SCAN+rVV10."}, {"quantity": "segregation energy to the second atomic layer", "definition": "The neutral slab's energy with the S atom there, less that with it in the ninth atomic layer, so it's negative where the shallower site is favoured. There is one S atom to 128 Å² of the face, so neither state is the dilute bulk's. In a covered site the S atom starts bonded to that site's Cl.", "eV": {"r²SCAN+rVV10": -0.56, "HSE06-D3(BJ)": -0.73, "rev-vdW-DF2": -0.46, "RPBE": -0.5}, "agreement": "The slab's 3 methods with dispersion agree on the sign, and span 0.27 eV, or 48% of r²SCAN+rVV10's value. RPBE, without dispersion, has the same sign as r²SCAN+rVV10."}, {"quantity": "segregation energy to the third atomic layer (between the dimer rows)", "definition": "As for the value before, at this site.", "eV": {"r²SCAN+rVV10": -0.25, "HSE06-D3(BJ)": -0.42, "rev-vdW-DF2": -0.23, "RPBE": -0.27}, "agreement": "The slab's 3 methods with dispersion agree on the sign, and span 0.19 eV, or 76% of r²SCAN+rVV10's value. RPBE, without dispersion, has the same sign as r²SCAN+rVV10."}, {"quantity": "segregation energy to the third atomic layer (under a dimer row)", "definition": "As for the value before, at this site.", "eV": {"r²SCAN+rVV10": -0.84, "HSE06-D3(BJ)": -0.98, "rev-vdW-DF2": -0.76, "RPBE": -0.71}, "agreement": "The slab's 3 methods with dispersion agree on the sign, and span 0.22 eV, or 26% of r²SCAN+rVV10's value. RPBE, without dispersion, has the same sign as r²SCAN+rVV10."}, {"quantity": "segregation energy to the fourth atomic layer (between the dimer rows)", "definition": "As for the value before, at this site.", "eV": {"r²SCAN+rVV10": -0.19, "HSE06-D3(BJ)": -0.3, "rev-vdW-DF2": -0.19, "RPBE": -0.24}, "agreement": "The slab's 3 methods with dispersion agree on the sign, and span 0.11 eV, or 58% of r²SCAN+rVV10's value. RPBE, without dispersion, has the same sign as r²SCAN+rVV10."}, {"quantity": "segregation energy to the fourth atomic layer (under a dimer row)", "definition": "As for the value before, at this site.", "eV": {"r²SCAN+rVV10": -0.07, "HSE06-D3(BJ)": -0.09, "rev-vdW-DF2": -0.05, "RPBE": -0.02}, "agreement": "The slab's 3 methods with dispersion agree on the sign, and span 0.04 eV."}, {"quantity": "segregation energy to the sixth atomic layer", "definition": "As for the value before, at this site.", "eV": {"r²SCAN+rVV10": -0.02, "HSE06-D3(BJ)": -0.02, "rev-vdW-DF2": -0.03, "RPBE": -0.03}, "agreement": "The slab's 3 methods with dispersion agree on the sign, and span 0.01 eV."}, {"quantity": "segregation energy to the top atomic layer, with that site's Cl gone to the gas as ½ Cl₂", "definition": "The energy of the slab with a bare S atom in its top layer and of half a Cl₂ molecule, less that of the wholly covered slab with the S atom in the ninth atomic layer.", "eV": {"r²SCAN+rVV10": 0.13, "HSE06-D3(BJ)": 0.05, "rev-vdW-DF2": 0.15, "RPBE": -0.19}, "agreement": "The slab's 3 methods with dispersion agree on the sign, and span 0.10 eV, or 77% of r²SCAN+rVV10's value. RPBE, without dispersion, has the opposite sign to r²SCAN+rVV10."}], "notes": ["In HSE06-D3(BJ) the total moment of the state “S in the top atomic layer, without that site's Cl” doesn't fit the number of electrons, since levels are partly filled over the k-points. A state with a gap may lie lower in that method."], "states": {"about": "All of these are r²SCAN+rVV10's, unless a key names another method. An atom's number is its place in the cell, and a bonded neighbour is any atom within about 1.3 times the sum of the covalent radii, which at a saddle can be a mere contact. Bader's charges are left out where their basins were doubtful, and on a slab with covalent bonds between like atoms, where their signs can mislead. Löwdin's are on another scale, and are too positive by the electrons that their orbitals miss, as their mean shows. A slab's gap and edges are those of the whole thin slab at its k-points, surface states and underside included, so they aren't the material's own. Those points omit Γ, so they can overstate even the slab's gap, and serve only to compare states. Where a molecule has no bound empty level, its LUMO is a state of its box. The dipole is the whole cell's, and is positive where its positive end is on top.", "each": [{"state": "S in the top atomic layer", "formula": "Ge₁₁₁H₁₆SCl₈", "forms_relaxed_by_dft": 1, "bonded_neighbours_Å": {"S6": "Ge12 2.39, Ge13 2.39, Ge8 2.40"}, "loewdin_charges_e": {"S6": -0.05, "mean of all atoms": 0.03}, "gap_eV": {"r²SCAN+rVV10": 0.88, "HSE06-D3(BJ)": 1.24}, "band_edges_from_the_vacuum_eV": {"r²SCAN+rVV10": {"highest_filled": -6.28, "lowest_empty": -5.4}, "HSE06-D3(BJ)": {"highest_filled": -6.51, "lowest_empty": -5.27}}, "dipole_e_Å": -1.1, "positions_Å": "S6 6.26 6.26 25.10; Ge8 7.95 7.96 25.04; Ge12 7.14 4.39 23.90; Ge13 4.39 7.14 23.90"}, {"state": "S in the second atomic layer", "formula": "Ge₁₁₁H₁₆SCl₈", "forms_relaxed_by_dft": 2, "bonded_neighbours_Å": {"S12": "Ge6 2.38, Ge4 2.38, Ge22 2.39"}, "loewdin_charges_e": {"S12": -0.07, "mean of all atoms": 0.03}, "gap_eV": {"r²SCAN+rVV10": 0.49, "HSE06-D3(BJ)": 0.74}, "band_edges_from_the_vacuum_eV": {"r²SCAN+rVV10": {"highest_filled": -5.59, "lowest_empty": -5.1}, "HSE06-D3(BJ)": {"highest_filled": -5.7, "lowest_empty": -4.96}}, "dipole_e_Å": -0.83, "positions_Å": "Ge4 9.33 3.59 25.36; Ge6 6.42 6.50 25.36; S12 7.48 4.65 24.31; Ge22 8.61 5.78 22.53"}, {"state": "S in the third atomic layer (between the dimer rows)", "formula": "Ge₁₁₁H₁₆SCl₈", "forms_relaxed_by_dft": 2, "bonded_neighbours_Å": {"S20": "Ge26 2.39, Ge27 2.39, Ge9 2.39"}, "loewdin_charges_e": {"S20": -0.08, "mean of all atoms": 0.03}, "gap_eV": {"r²SCAN+rVV10": 0.65, "HSE06-D3(BJ)": 0.98}, "band_edges_from_the_vacuum_eV": {"r²SCAN+rVV10": {"highest_filled": -6.24, "lowest_empty": -5.58}, "HSE06-D3(BJ)": {"highest_filled": -6.45, "lowest_empty": -5.47}}, "dipole_e_Å": -1.18, "positions_Å": "Ge9 4.15 1.32 23.75; S20 5.49 2.66 22.29; Ge26 7.08 1.36 21.08; Ge27 4.19 4.26 21.08"}, {"state": "S in the third atomic layer (under a dimer row)", "formula": "Ge₁₁₁H₁₆SCl₈", "forms_relaxed_by_dft": 2, "bonded_neighbours_Å": {"S22": "Ge14 2.38, Ge30 2.40, Ge28 2.40"}, "loewdin_charges_e": {"S22": -0.12, "mean of all atoms": 0.03}, "gap_eV": {"r²SCAN+rVV10": 0.9, "HSE06-D3(BJ)": 1.27}, "band_edges_from_the_vacuum_eV": {"r²SCAN+rVV10": {"highest_filled": -6.44, "lowest_empty": -5.54}, "HSE06-D3(BJ)": {"highest_filled": -6.69, "lowest_empty": -5.43}}, "dipole_e_Å": -1.23, "positions_Å": "Ge14 9.79 6.96 23.82; S22 8.50 5.67 22.30; Ge28 9.92 4.26 20.98; Ge30 7.09 7.09 20.98"}, {"state": "S in the fourth atomic layer (between the dimer rows)", "formula": "Ge₁₁₁H₁₆SCl₈", "forms_relaxed_by_dft": 2, "bonded_neighbours_Å": {"S27": "Ge38 2.38, Ge35 2.38, Ge21 2.46"}, "loewdin_charges_e": {"S27": -0.12, "mean of all atoms": 0.03}, "gap_eV": {"r²SCAN+rVV10": 0.49, "HSE06-D3(BJ)": 0.73}, "band_edges_from_the_vacuum_eV": {"r²SCAN+rVV10": {"highest_filled": -6.01, "lowest_empty": -5.52}, "HSE06-D3(BJ)": {"highest_filled": -6.16, "lowest_empty": -5.42}}, "dipole_e_Å": -1.17, "positions_Å": "Ge21 2.87 5.61 22.60; S27 4.05 4.43 20.79; Ge35 2.78 2.84 19.57; Ge38 5.64 5.70 19.57"}, {"state": "S in the fourth atomic layer (under a dimer row)", "formula": "Ge₁₁₁H₁₆SCl₈", "forms_relaxed_by_dft": 2, "bonded_neighbours_Å": {"S30": "Ge22 2.48, Ge24 2.48, Ge38 2.51, Ge40 2.51"}, "loewdin_charges_e": {"S30": -0.06, "mean of all atoms": 0.03}, "gap_eV": {"r²SCAN+rVV10": 0.3, "HSE06-D3(BJ)": 0.42}, "band_edges_from_the_vacuum_eV": {"r²SCAN+rVV10": {"highest_filled": -5.46, "lowest_empty": -5.16}, "HSE06-D3(BJ)": {"highest_filled": -5.46, "lowest_empty": -5.04}}, "dipole_e_Å": -0.98, "positions_Å": "Ge22 8.54 5.61 22.41; Ge24 5.60 8.54 22.41; S30 7.07 7.07 21.05; Ge38 5.57 5.57 19.72; Ge40 8.58 8.58 19.72"}, {"state": "S in the sixth atomic layer", "formula": "Ge₁₁₁H₁₆SCl₈", "forms_relaxed_by_dft": 2, "bonded_neighbours_Å": {"S44": "Ge52 2.47, Ge38 2.51, Ge36 2.52, Ge54 2.59"}, "loewdin_charges_e": {"S44": -0.08, "mean of all atoms": 0.03}, "gap_eV": {"r²SCAN+rVV10": 0.36, "HSE06-D3(BJ)": 0.51}, "band_edges_from_the_vacuum_eV": {"r²SCAN+rVV10": {"highest_filled": -5.54, "lowest_empty": -5.17}, "HSE06-D3(BJ)": {"highest_filled": -5.54, "lowest_empty": -5.04}}, "dipole_e_Å": -1.01, "positions_Å": "Ge36 8.45 2.70 19.77; Ge38 5.53 5.62 19.76; S44 7.00 4.18 18.33; Ge52 5.60 2.77 16.86; Ge54 8.52 5.69 16.87"}, {"state": "S in the ninth atomic layer", "formula": "Ge₁₁₁H₁₆SCl₈", "forms_relaxed_by_dft": 2, "bonded_neighbours_Å": {"S70": "Ge59 2.50, Ge76 2.52, Ge77 2.52, Ge62 2.57"}, "loewdin_charges_e": {"S70": -0.08, "mean of all atoms": 0.03}, "gap_eV": {"r²SCAN+rVV10": 0.34, "HSE06-D3(BJ)": 0.47}, "band_edges_from_the_vacuum_eV": {"r²SCAN+rVV10": {"highest_filled": -5.6, "lowest_empty": -5.27}, "HSE06-D3(BJ)": {"highest_filled": -5.59, "lowest_empty": -5.12}}, "dipole_e_Å": -1.08, "positions_Å": "Ge59 4.21 4.21 15.48; Ge62 7.14 7.14 15.56; S70 5.66 5.66 14.05; Ge76 7.12 4.19 12.62; Ge77 4.19 7.12 12.62"}, {"state": "S in the top atomic layer, without that site's Cl", "formula": "Ge₁₁₁H₁₆SCl₇", "forms_relaxed_by_dft": 1, "bonded_neighbours_Å": {"S6": "Ge12 2.38, Ge13 2.38, Ge8 2.45"}, "loewdin_charges_e": {"S6": -0.11, "mean of all atoms": 0.03}, "gap_eV": {"r²SCAN+rVV10": 0.0, "HSE06-D3(BJ)": 0.0}, "dipole_e_Å": -0.88, "positions_Å": "S6 6.19 6.19 25.14; Ge8 7.92 7.92 25.16; Ge12 7.15 4.37 23.93; Ge13 4.37 7.15 23.93"}, {"state": "Cl₂ in the gas", "formula": "Cl₂", "bonded_neighbours_Å": {"Cl1": "Cl2 1.99"}, "loewdin_charges_e": {"Cl1": 0.05, "mean of all atoms": 0.05}, "homo_lumo_gap_eV": {"r²SCAN+rVV10": 3.47, "HSE06-D3(BJ)": 4.75}}]}, "notes_on_the_results": {"doubts": ["As DFT relaxed the state “S in the top atomic layer”, Ge3–Cl135 formed, and S6–Cl135 parted.", "The slab is bonded otherwise in the state “S in the top atomic layer” than in “S in the ninth atomic layer” (Ge3–Cl135 formed, and S6–Cl135 parted), so the energy between them includes that rebuilding.", "The slab is bonded otherwise in the state “S in the third atomic layer (between the dimer rows)” than in “S in the ninth atomic layer” (Ge12–S20 parted), so the energy between them includes that rebuilding.", "The slab is bonded otherwise in the state “S in the third atomic layer (under a dimer row)” than in “S in the ninth atomic layer” (Ge12–S22 parted), so the energy between them includes that rebuilding.", "In the state “S in the fourth atomic layer (between the dimer rows)”, Ge20–S27 has opened to 2.98 Å, so the dopant doesn't have all of that site's bonds."]}, "run_times": ["r²SCAN+rVV10 relaxation in our DFT code, with the learned potential PET-MAD choosing the steps, 15 runs (136 atoms): 158 to 1,299 s each on 16 vCPUs (AMD EPYC, Intel Xeon).", "r²SCAN+rVV10 single point in our DFT code, with a search for lower electronic states, 15 runs (136 atoms): 350 to 1,354 s each on 16 vCPUs (AMD EPYC, AMD EPYC 9755, Intel Xeon, Intel Xeon 6975P-C).", "r²SCAN+rVV10 relaxation in our DFT code, with the learned potential PET-MAD choosing the steps (135 atoms): 289 s on 32 vCPUs (AMD EPYC).", "r²SCAN+rVV10 single point in our DFT code, with a search for lower electronic states (135 atoms): 272 s on 32 vCPUs (AMD EPYC).", "r²SCAN+rVV10 relaxation of a molecule in our DFT code, with the learned potential PET-MAD choosing the steps (2 atoms): 25 s on 8 vCPUs (AMD EPYC).", "r²SCAN+rVV10 single point of a molecule in our DFT code, with a search for lower electronic states (2 atoms): 19 s on 8 vCPUs (AMD EPYC).", "rev-vdW-DF2 single point in our DFT code, with a search for lower electronic states, 8 runs (136 atoms): 263 to 853 s each on 16 vCPUs (AMD EPYC, AMD EPYC 9755, Intel Xeon, Intel Xeon 6975P-C).", "RPBE single point in our DFT code, with a search for lower electronic states, 8 runs (136 atoms): 267 to 576 s each on 16 vCPUs (AMD EPYC, AMD EPYC 9755, Intel Xeon, Intel Xeon 6975P-C).", "HSE06-D3(BJ) single point in our DFT code, with a search for lower electronic states, 9 runs (135 to 136 atoms): 38 to 50 s each on one H100.", "rev-vdW-DF2 single point in our DFT code, with a search for lower electronic states (135 atoms): 165 s on 32 vCPUs (AMD EPYC).", "RPBE single point in our DFT code, with a search for lower electronic states (135 atoms): 135 s on 32 vCPUs (AMD EPYC).", "rev-vdW-DF2 single point of a molecule in our DFT code, with a search for lower electronic states (2 atoms): 15 s on 8 vCPUs (Intel Xeon).", "RPBE single point of a molecule in our DFT code, with a search for lower electronic states (2 atoms): 8 s on 8 vCPUs (Intel Xeon).", "HSE06-D3(BJ) single point of a molecule in our DFT code, with a search for lower electronic states (2 atoms): 13 s on 8 vCPUs (Intel Xeon).", "ωB97M-V single point of a molecule in our DFT code, with a search for lower electronic states (2 atoms): 32 s on 8 vCPUs (Intel Xeon)."]}